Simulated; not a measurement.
{"formula": "La3CTe2", "space_group": "C2/c", "property": "Bader charges", "method": {"name": "r²SCAN+rVV10, with Bader's analysis of the density", "program": "our DFT code", "known_error": "In our tests on over 100 crystals, our DFT code's and VASP's mean charges of an element differed by 0.01 e in the median, and by about 0.3 e at most, in perchlorates, where our DFT code's match a calculation with all the electrons."}, "notes": ["Sites are numbered by element in the order of the structure's list, and are given only where an element's atoms differ by 0.05 e or more.", "A Bader charge is not an oxidation state: in a salt it's usually smaller, and in an alloy it also counts how the atoms share the space.", "Our own script averages the atoms' charges, and gives any maximum of the density on a bond between two like atoms of a non-metal or metalloid to those atoms.", "Electrons between the atoms, as in an electride, count as an atom's unless the density has a maximum there.", "The values leave out spin–orbit coupling."], "structure": {"cell": {"a": 14.189, "b": 6.369, "c": 8.227, "beta": 106.74}, "sites": [["La", "4e", 0, 0.0515, 0.25], ["La", "8f", 0.1295, 0.4986, 0.5659], ["C", "4e", 0, 0.4432, 0.25], ["Te", "8f", 0.1792, 0.0017, 0.0893]], "relaxed_in": "r²SCAN+rVV10", "starting_structure": "a calculated one from the Alexandria database"}, "values": {"mean_charges_e": {"La": 1.56, "C": -2.04, "Te": -1.32}, "charges_of_unlike_sites_e": {"La1": 1.48, "La2": 1.6}, "mean_basin_volumes_Å3": {"La": 24.0, "C": 24.6, "Te": 40.6}}, "ground_state": {"method": "r²SCAN+rVV10", "program": "our DFT code", "energy_above_hull_meV_per_atom": 90, "magnetic_order": "none"}, "run_times": {"this_property": ["Our DFT code, r²SCAN+rVV10 single point with Bader charges (12 atoms, 240 k-points): 31 s on 16 vCPUs (Intel Xeon)."]}}